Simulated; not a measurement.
{"formula": "CaCuAs2", "space_group": "Pnma", "property": "optical response and colour of a metal", "method": {"name": "r²SCAN", "program": "dft", "known_error": "In our tests on 21 metals, its reflectance near 633 nm missed the measured one by 4 percentage points in the median, but by 19 to 28 in copper, TiN and AuAl₂, and in an earlier test by 38 in VN."}, "notes": ["The spectrum is that of independent particles, without local fields or spin–orbit coupling. The free electrons' damping isn't calculated, but taken as 0.1 eV. The transitions between bands are smeared by 0.1 eV, and their lifetimes, which would smooth peaks and dips, are left out.", "A reflectance is a flat surface's at normal incidence, and the colour is that of its mirror reflection in daylight. They and ε are means over polarisations. The film is free-standing and has that mean ε, and the sunlight is AM1.5G. The sphere is far smaller than the wavelength, and a value for a range is a mean over photon energy. The dip is the lowest clear local minimum from 390 to 750 nm, and its place is only rough.", "r²SCAN puts the filled d bands of Cu too high, so any transitions from them begin too low, in a true metal by some tenths of an eV.", "The lowest plasmon is taken as the first energy at which ε₁ rises through zero with an ε₂ under 2, or under 5 if that zero is sharp. The strongest peak of energy loss can lie far higher. Over 8 eV ε₁ often grazes zero, so the plasmon can be many eV wide, and another zero could have counted. Its energy hasn't been tested against measurement."], "values": {"unscreened_plasma_energy_of_free_electrons_eV": 3.24, "least_unscreened_plasma_energy_over_polarisations_eV": 2.12, "polarisation_of_plasmon_and_onset": "along b", "lowest_plasmon_eV": 15.54, "interband_onset_eV": null, "reflectance_percent": {"450 nm": 40, "550 nm": 33, "633 nm": 31, "650 nm": 31}, "permittivity_at_633_nm": {"ε1": 4.5, "ε2": 6.2}, "dip_in_reflectance": {"wavelength_nm": 670, "reflectance_percent": 31}, "interband_ε2": {"0.5 eV": 38, "0.75 eV": 26, "1 eV": 16, "1.25 eV": 10, "1.5 eV": 8.5, "2 eV": 6.1, "3 eV": 12, "5 eV": 8.3}, "colour_CIELAB": {"L*": 64, "a*": 0, "b*": -9, "C*": 9}, "sunlight_absorbed_by_an_opaque_piece_percent": 56, "daylight_through_a_10_nm_film_percent": 48, "width_of_hyperbolic_range_eV": 0.0, "absorption_of_a_small_sphere_in_water_um2_per_um3": {"400 to 700 nm": 12, "700 to 1350 nm": 12}, "mean_interband_ε2_from_800_to_2500_nm": 18}, "structure": {"cell": {"a": 20.499, "b": 3.886, "c": 4.003}, "sites": [["Ca", "4c", 0.12, 0.25, 0.2147], ["Cu", "4c", 0.2509, 0.25, 0.7178], ["As", "4c", 0.0036, 0.25, 0.6981], ["As", "4c", 0.3207, 0.25, 0.2181]], "relaxed_in": "r²SCAN", "starting_structure": "a calculated one from the Alexandria database"}, "ground_state": {"method": "r²SCAN", "program": "dft", "energy_above_hull_meV_per_atom": 28, "magnetic_order": "none"}, "notes_on_the_results": {"notes": ["The free electrons' plasma energy is 3.24 eV (2.1 along a, 3.8 along b and 3.5 along c). The plasmon is given for light polarised along b, where the crystal conducts best. That polarisation's ε₁ first rises through zero at 2.01 eV, but with an ε₂ of 11 that is too damped to count as a plasmon. The lowest zero that is sharp, or has little loss, is the plasmon at 15.54 eV.", "Up to 8 eV, the mean ε₂ of the transitions between bands has local peaks of 14 at 2.9 eV and 13 at 4.0 eV. For light polarised along b, the ε₂ of the transitions between bands is already over 1 at 0.3 eV, the lowest energy that is looked at, so no onset is given. A clear window, in which it stays under 1 just above the plasmon, is looked for only where the plasmon lies under 5 eV.", "At 633 nm, by axis, ε is 5.8 + 2.0i along a, −0.61 + 11i along b and 8.2 + 5.8i along c. Depending on the polarisation, it reflects 19% along a, 45% along b and 29% along c, a contrast of 26 points.", "Between 0.5 and 5 eV, a small sphere of it in water absorbs with its most prominent peak at 1.29 eV, where its cross-section for each volume is 18 μm² per μm³ and ε is −2.2 + 4.1i for the polarisation that absorbs most. By 5 eV that cross-section has risen further, to 53. The sphere's plasmon needs ε₁ near −3.5 and a small ε₂.", "From 4.04 eV to 6.06 eV, ε₁ is negative for one polarisation and positive for another, and that is the widest of several such stretches. But to count as hyperbolic it has to be larger in size than ε₂ in both, and no such range is 0.05 eV wide. Within that stretch it comes nearest at 5.00 eV, where ε is 3.3 + 7.9i along a, −2.3 + 8.4i along b and −1.8 + 8.8i along c."]}, "run_times": {"this_property": ["r²SCAN single point with independent-particle optics (16 atoms, 216 k-points, 108-point k-mesh for the optics, 232 bands, k·p interpolation between the k-points): 57 s on 16 vCPUs (AMD EPYC)."]}}